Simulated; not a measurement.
{"formula": "Ba2LuS3Br", "space_group": "P4/nmm", "property": "refractive index and optical absorption", "method": {"name": "r²SCAN+rVV10 by independent particles, moved to HSE06's gap, without excitons, local fields, phonons or spin–orbit coupling", "program": "dft", "known_error": "In our tests on 54 crystals with direct gaps over 1.2 eV, it missed the refractive index measured below the gap by 3% on average, while Abbe numbers were about a quarter too high, and absorption near the edge was often only half the measured."}, "notes": ["The onsets share the error of HSE06's gap. In our tests on 150 semiconductors to which it gave 1 to 4 eV, HSE06 missed the measured gap by 0.3 eV on average, and was up to about 1 eV too narrow in ionic ones.", "The remaining notes are on the crystal's structure and ground state.", "The gap in r²SCAN+rVV10 is typically 20 to 30% too narrow, by our tests."], "structure": {"origin_choice": 2, "cell": {"a": 5.045, "c": 16.414}, "sites": [["Ba", "2c", 0.25, 0.25, 0.109], ["Ba", "2c", 0.25, 0.25, 0.371], ["Lu", "2c", 0.25, 0.25, 0.7707], ["S", "2c", 0.25, 0.25, 0.9232], ["S", "4f", 0.75, 0.25, 0.255], ["Br", "2c", 0.25, 0.25, 0.571]], "relaxed_in": "r²SCAN+rVV10", "starting_structure": "a calculated one, made by putting other elements into a structure from the Materials Project or the Crystallography Open Database and relaxing it with the learned potential PET-OMat"}, "values": {"refractive_index_at_long_wavelengths": 2.15, "electronic_permittivity": 4.61, "refractive_index_at_589_nm": 2.24, "refractive_index_at_589_nm_by_polarisation": {"across c": 2.24, "along c": 2.22}, "birefringence_at_long_wavelengths": 0.007, "birefringence_at_589_nm": 0.019, "abbe_number": 17, "onset_of_direct_absorption_at_1_per_μm_eV": 3.56, "onset_above_band_gap_eV": 0.25, "onset_of_direct_absorption_at_10_per_μm_eV": 4.42, "direct_absorption_at_589_nm_per_μm": 0, "efficiency_of_an_ideal_solar_cell_0.5_μm_thick_by_direct_absorption_percent": 0.9}, "ground_state": {"method": "r²SCAN+rVV10", "program": "dft", "energy_above_hull_meV_per_atom": 35, "magnetic_order": "none"}, "notes_on_the_results": {"notes": ["Every transition is moved up by 0.62 eV, which makes the least direct gap 3.56 eV, as in HSE06. The band gap in HSE06 is 3.31 eV, and without phonons nothing is absorbed between the two.", "The transition across r²SCAN+rVV10's least direct gap, at Γ, is allowed: its Kane energy 2|p|²/m is 4.33 eV, as a mean over polarisations (6.5 across c and 0.00 along c). Several states lie at each end, and the Kane energy is summed over those at one end.", "Some polarisation reaches 1 per μm at 3.56 eV, and at 4.30 eV all of them do, a spread of 0.74 eV. By axis, it is first reached at 3.56 eV across c and 4.30 eV along c.", "Up to 11 eV, the mean ε₂, smoothed by 0.1 eV, has peaks of 6.2 at 5.3 eV, 5.8 at 5.9 eV and 6.5 at 7.7 eV."]}, "run_times": {"this_property": ["HSE06 single point with band energies (14 atoms, 36 k-points, bands at 2 k-points): 34 s on 16 vCPUs (Intel Xeon).", "r²SCAN+rVV10 single point with independent-particle optics (14 atoms, 50 k-points, 174 bands, k·p interpolation between the k-points): 76 s on 4 vCPUs (Intel Xeon).", "r²SCAN+rVV10 single point with independent-particle optics (14 atoms, 50 k-points, 1 k-point for the optics, 61 empty bands): 46 s on 4 vCPUs (Intel Xeon).", "Together these used 17 vCPU-minutes."]}}